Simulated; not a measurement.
{"formula": "SrZn2(AsO4)2", "space_group": "P2_1/c", "property": "point defect", "of": {"defect": "N on O's site", "site": ["O", "4e", 0.2832, 0.6322, 0.0002]}, "method": {"name": "HSE06 supercell at one k-point, with the atoms held where r²SCAN left them after a search in PBEsol, and corrected for its size", "program": "VASP 6.6.1, with our DFT code for the band gap and the permittivities, and pydefect 0.10.1 for the correction", "known_error": "Only two deep acceptors' levels were checked, which were 0.06 and 0.13 eV deeper than measured."}, "notes": ["Each charge's spin was chosen at a k-point that splits degenerate levels, and in PBEsol unless another came close there, so a higher one may be the true one. Only the nearest neighbours are listed, so longer bonds may be left out.", "The remaining notes are on the crystal's structure and ground state.", "The gap in r²SCAN is typically 20 to 30% too narrow, by our tests."], "caution": "Some of these results are doubtful; see the notes after them.", "values": {"host_band_gap_eV": 5.08, "stable_charges": [1, 0, -1], "transition_levels": [{"charges": "+1/0", "above_valence_band_eV": 1.16, "below_conduction_band_eV": 3.91}, {"charges": "0/-1", "above_valence_band_eV": 2.92, "below_conduction_band_eV": 2.16}]}, "structure": {"cell": {"a": 8.597, "b": 9.753, "c": 9.278, "beta": 92.06}, "sites": [["Sr", "4e", 0.2487, 0.0834, 0.1149], ["Zn", "4e", 0.0769, 0.6851, 0.0485], ["Zn", "4e", 0.4276, 0.0735, 0.7217], ["As", "4e", 0.0595, 0.0827, 0.7512], ["As", "4e", 0.4503, 0.7033, 0.062], ["O", "4e", 0.0195, 0.0647, 0.312], ["O", "4e", 0.0607, 0.6255, 0.6151], ["O", "4e", 0.0693, 0.2002, 0.6189], ["O", "4e", 0.2382, 0.0664, 0.8324], ["O", "4e", 0.2832, 0.6322, 0.0002], ["O", "4e", 0.4164, 0.2056, 0.5677], ["O", "4e", 0.4283, 0.6331, 0.6186], ["O", "4e", 0.4746, 0.1037, 0.3025]], "relaxed_in": "r²SCAN", "starting_structure": "a measured one from the Crystallography Open Database"}, "ground_state": {"method": "r²SCAN", "program": "our DFT code", "energy_above_hull_meV_per_atom": 0, "magnetic_order": "none"}, "notes_on_the_results": {"notes": ["Charges from +1 to −1 were calculated, in a supercell of 104 atoms whose images lie 12.4 Å apart. There, at one mean-value k-point, away from Γ, VASP relaxed 13 defect structures with PBEsol, and then, with r²SCAN, the best at each charge that the defect held. A relaxation stops, often at its first step in the second functional, once it is predicted to gain under 4 meV more in the first or 8 meV in the second, and that gain is counted. One that runs out of steps may have up to 50 meV left. The size correction (after Kumagai and Oba) uses a static permittivity of 7.1 to 7.6 by axis. Of three sites it is on the one that is lowest at a charge of −1, by 0.03 and 0.28 eV in PBEsol. Its other charges were started only there, and on another site its levels may differ. Of the eight sites that O has, only three were calculated.", "VASP then ran HSE06 on three of the defect's structures and on the perfect cell, with the atoms held. Those are the states that were stable in r²SCAN or might become so, and the hybrid hasn't tested any other charge. The valence-band top is the perfect cell's highest level, moved by r²SCAN's step from its k-point to the true top, and the gap of 5.1 eV is HSE06's by our DFT code.", "As the Fermi level rises through the gap, the defect's charge goes from +1 to 0, then −1. (+1/0) lies 1.16 eV above the valence-band top and 3.91 eV below the conduction-band bottom. (0/−1) lies 2.92 eV above the valence-band top and 2.16 eV below the conduction-band bottom.", "Counting from the valence-band top, the study from r²SCAN's energies, in the same gap, has (+1/0) at 1.23 eV; (0/−1) at 2.92 eV.", "At a charge of −1, it has 1 As at 1.72 Å and 1 Zn at 1.89 Å, where O had 1 As at 1.68 Å and 1 Zn at 1.92 Å, and lies 0.5 Å off the site. At a charge of 0, with one unpaired electron and 86% of the atoms' spin on one N, it has 1 As at 1.79 Å and 1 Zn at 1.93 Å, where O had 1 As at 1.68 Å and 1 Zn at 1.92 Å. At a charge of +1, with two unpaired electrons and 82% of the atoms' spin on one N, it has 1 As at 1.86 Å and 1 Zn at 1.96 Å, where O had 1 As at 1.68 Å and 1 Zn at 1.92 Å.", "HSE06 often makes so wide a gap too narrow, by a few tenths of an eV or, in the widest, by over 2 eV, so levels may lie further from one edge or both than is given, and one just inside the true gap may be missed."]}, "run_times": {"this_property": ["Our DFT code, r²SCAN single point (52 atoms, 16 k-points): 14 s on 16 vCPUs (AMD EPYC).", "Our DFT code, HSE06 single point (52 atoms, 8 k-points): 3.6 min on 32 vCPUs (AMD EPYC).", "Our DFT code, r²SCAN single point with band energies (52 atoms, 36 k-points, bands at 4 k-points): 24 s on 16 vCPUs (AMD EPYC).", "Our DFT code, r²SCAN DFPT Γ-point phonons, permittivity and Born charges with their ground state (52 atoms, 16 k-points, further k-points of its own for the field's response): 5.8 min on 16 vCPUs (AMD EPYC).", "pydefect, finite-size charge corrections, 14 runs: 1 to 3 s each on 4 vCPUs, summing to 32 s.", "Its runs, timed or not, include those on the perfect crystal, and the semilocal search for the defect's structures."]}}